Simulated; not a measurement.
{"formula": "Zr4N3", "space_group": "C2/m", "property": "plasma frequency and Fermi velocity", "method": {"name": "r²SCAN", "program": "The DFT code and BoltzTraP2 26.3.1", "known_error": "In our tests on 28 metals, its plasma frequencies missed the measured ones by 13% in the median and were mostly too high, most of all in the magnets Fe and FeSn, at 1.7 and 2.6 times the measured."}, "notes": ["BoltzTraP2 interpolated the bands from 531 irreducible k-points. The sums over the Fermi surface are at 300 K, without spin–orbit coupling. The plasma frequency is Drude's, unscreened. All electrons are taken to have one mean free path λ, which isn't calculated. Correlations that make electrons heavier are left out."], "structure": {"cell": {"a": 10.785, "b": 3.262, "c": 5.615, "beta": 100.8}, "sites": [["Zr", "4i", 0.132, 0, 0.3681], ["Zr", "4i", 0.3735, 0, 0.1187], ["N", "2a", 0, 0, 0], ["N", "4i", 0.249, 0, 0.7534]], "relaxed_in": "r²SCAN", "starting_structure": "a calculated one from the Open Quantum Materials Database"}, "values": {"plasma_frequency_eV": 3.97, "rms_fermi_velocity_1e5_m_per_s": 4.83, "resistivity_times_mean_free_path_1e-16_ohm_m2": 15.9, "lowest_plasma_frequency_eV": 3.29, "highest_plasma_frequency_eV": 4.32, "resistivity_times_mean_free_path_along_best_axis_1e-16_ohm_m2": 13.1, "resistivity_times_mean_free_path_along_worst_axis_1e-16_ohm_m2": 21.9}, "ground_state": {"method": "r²SCAN", "program": "dft", "energy_above_hull_meV_per_atom": 1, "magnetic_order": "none"}, "notes_on_the_results": {"notes": ["The plasma frequency is 4.32 eV at 4° from the normal to the ab plane, 4.22 along b and 3.29 at 4° from a, with a root mean square of 3.97.", "The resistivity times λ is 13.1 × 10⁻¹⁶ Ω m² at 2° from the normal to the ab plane, 15.1 along b and 21.9 at 2° from a, with a harmonic mean of 15.9."]}, "run_times": {"this_property": ["r²SCAN single point with band energies, 3 runs (7 atoms, 432 k-points): from 6 s (bands at 218 k-points) to 7 s (bands at 320 k-points) on 16 vCPUs (AMD EPYC), summing to 19 s.", "BoltzTraP2, band interpolation and Boltzmann transport, 2 runs (7 atoms, 3 bands): 6 s (218 irreducible k-points) and 6 s (531 irreducible k-points) on 4 vCPUs (AMD EPYC).", "Together these used 5.9 vCPU-minutes."]}}